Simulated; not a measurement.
{"formula": "KWCl6", "space_group": "C2/c", "property": "Bader charges", "method": {"name": "r²SCAN+U+rVV10 (U = 3 eV on W), with Bader's analysis of the density", "program": "our DFT code", "known_error": "In our tests on over 100 crystals, our DFT code's and VASP's mean charges of an element differed by 0.01 e in the median, and by about 0.3 e at most, in perchlorates, where our DFT code's match a calculation with all the electrons."}, "notes": ["A Bader charge is not an oxidation state: in a salt it's usually smaller, and in an alloy it also counts how the atoms share the space.", "Our own script averages the atoms' charges, and gives any maximum of the density on a bond between two like atoms of a non-metal or metalloid to those atoms.", "The values leave out spin–orbit coupling.", "The remaining notes are on the crystal's structure and ground state.", "The magnetic orders were compared without spin–orbit coupling, which is strong on W, and can change which is lowest.", "r²SCAN+U+rVV10 can choose the wrong magnetic order, or give one to a crystal that really has none.", "A U can give moments to a compound with one d electron that really has none, as it does the metal SrVO₃, and VO₂, whose ions really pair."], "caution": "The crystal's structure or ground state is in some doubt; see the notes after the results.", "values": {"mean_charges_e": {"K": 0.9, "W": 2.38, "Cl": -0.55}, "mean_basin_volumes_Å3": {"K": 22.1, "W": 11.6, "Cl": 28.4}}, "structure": {"cell": {"a": 11.515, "b": 6.183, "c": 11.706, "beta": 101.28}, "sites": [["K", "4e", 0, 0.082, 0.25], ["W", "4c", 0.25, 0.25, 0], ["Cl", "8f", 0.0771, 0.4017, 0.8957], ["Cl", "8f", 0.1454, 0.0644, 0.5298], ["Cl", "8f", 0.2094, 0.399, 0.1726]], "relaxed_in": "r²SCAN+U+rVV10 (U = 3 eV on W)", "starting_structure": "a calculated one from the Materials Project"}, "ground_state": {"method": "r²SCAN+U+rVV10", "program": "our DFT code", "energy_above_hull_meV_per_atom": 0, "magnetic_order": "antiferromagnetic"}, "notes_on_the_results": {"notes": ["The remaining notes are on the crystal's structure and ground state.", "The gap in r²SCAN+U+rVV10 may be too narrow, but a U on Mo or W can also open a gap in a crystal that is really a metal."]}, "run_times": {"this_property": ["Our DFT code, r²SCAN+U+rVV10 single point with Bader charges (32 atoms, 64 k-points, spin-polarised): 2.8 min on 16 vCPUs (Intel Xeon)."]}}